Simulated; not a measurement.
{"formula": "SiS2", "space_group": "Ibam", "property": "relaxed structure and ground state", "method": {"name": "PBEsol", "program": "VASP 6.6.1", "in_general": "The crystal is relaxed with density functional theory in VASP, a plane-wave PAW code, using PBEsol, a GGA functional, with spin. DFT starts from a learned potential's guess (PET-MAD or PET-OMat) where that lies near the starting structure, and from the starting structure too where the guess goes far. A few collinear magnetic orders are tried wherever a moment survives, and the relaxation keeps the starting symmetry unless such an order lowers it. All this is at 0 K, for perfectly ordered crystals, without zero-point energy, spin–orbit coupling, a Hubbard U or long-range dispersion forces. VASP gives the energies, forces and stresses, and our own optimiser moves the atoms and the cell, with the stress corrected for the finite cutoff."}, "values": {"volume_Å3_per_atom": 26.15, "density_g_per_cm3": 1.95, "formation_energy_eV_per_atom": -0.663, "band_gap_eV": 2.81, "least_direct_gap_eV": 2.96, "magnetic_order": "none"}, "structure": {"cell": {"a": 5.998, "b": 9.434, "c": 5.547}, "sites": [["Si", "4a", 0, 0, 0.25], ["S", "8j", 0.1952, 0.1202, 0]], "relaxed_in": "PBEsol", "starting_structure": "a measured one from the Crystallography Open Database", "before_relaxation": {"space_group": "Ibam", "cell": {"a": 5.6, "b": 9.55, "c": 5.53}, "sites": [["Si", "4a", 0, 0, 0.25], ["S", "8j", 0.208, 0.119, 0]]}}, "measured": ["Measured at an unlisted temperature: a = 5.600 Å, b = 9.550 Å and c = 5.530 Å (Zintl and Loosen, Zeitschrift für Physikalische Chemie, 1935; COD 1010272). Cells that old were often given in kX units, and so may be 0.2% too short. The relaxed volume is 6.1% larger. In the measured cell, the relaxed fractional coordinates put every atom within 0.08 Å of its measured place."], "notes_on_the_results": {"notes": ["Relaxed SiS₂: space group Ibam, 6 atoms in the primitive cell, 26.15 Å³ per atom, 1.95 g/cm³", "Neighbours: Si has 4 S at 2.14 Å [SiS₄ tetrahedron, angles 99 to 116°]. S has 2 Si at 2.14 Å (81° apart). The shortest Si–Si distance is 2.77 Å.", "The strongest bonds, judged by their lengths, form chains, and the shortest contact between those is S–S at 3.76 Å.", "Formation energy: −0.663 eV per atom, from Si (space group Fd-3m) and orthorhombic S₈ (space group Fddd).", "Magnetism: no moments survive from a start with parallel spins.", "Band gap (PBEsol): 2.81 eV, indirect, from a point near k = (0.6, 0, 0) to a point near k = (0, 1, 0.2). The least direct gap is 2.96 eV, at the zone-boundary point k = (0, 1, 0). Here k is in the reciprocal axes of the conventional cell."]}, "run_times": {"this_calculation": ["VASP, PBEsol single point (6 atoms, 32 k-points, spin-polarised, light settings): 15 s on 16 vCPUs (AMD EPYC).", "The learned potential PET-OMat, finite-difference Hessian to precondition DFT's relaxation, 2 runs (6 atoms): 11 to 12 s each on 4 vCPUs (AMD EPYC).", "VASP, PBEsol relaxation, 2 runs (6 atoms): 38 s (128 k-points, 3 steps) and 48 s (32 k-points, 6 steps) on 16 vCPUs (AMD EPYC).", "VASP, PBEsol single point with band energies (6 atoms, 72 k-points, bands at 118 k-points): 37 s on 16 vCPUs (AMD EPYC).", "Together these used 38 vCPU-minutes."]}}